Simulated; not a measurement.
{"formula": "CaB3O5(OH)", "space_group": "Pna2_1", "property": "refractive index and optical absorption", "method": {"name": "r²SCAN by independent particles, moved to HSE06's gap, without excitons, local fields, phonons or spin–orbit coupling", "program": "dft", "known_error": "In our tests on 54 crystals with direct gaps over 1.2 eV, it missed the refractive index measured below the gap by 3% on average, while Abbe numbers were about a quarter too high, and absorption near the edge was often only half the measured."}, "notes": ["The onsets share the error of HSE06's gap. In our tests on 19 crystals other than halides to which it gave over 6 eV, HSE06 missed the measured gap, mostly an edge of absorption, by 0.65 eV on average, and was usually too narrow.", "The remaining notes are on the crystal's structure and ground state.", "The gap in r²SCAN is typically 20 to 30% too narrow, by our tests."], "structure": {"cell": {"a": 13.479, "b": 6.949, "c": 4.387}, "sites": [["Ca", "4a", 0.0949, 0.205, 0], ["H", "4a", 0.0462, 0.483, 0.4731], ["B", "4a", 0.0716, 0.7128, 0.0333], ["B", "4a", 0.1439, 0.8444, 0.5529], ["B", "4a", 0.2309, 0.5946, 0.8373], ["O", "4a", 0.0319, 0.3463, 0.4561], ["O", "4a", 0.0699, 0.7551, 0.3569], ["O", "4a", 0.0966, 0.8801, 0.848], ["O", "4a", 0.1429, 0.5497, 0.9753], ["O", "4a", 0.1774, 0.0278, 0.4202], ["O", "4a", 0.2325, 0.7216, 0.5982]], "relaxed_in": "r²SCAN", "starting_structure": "a calculated one from the Materials Project"}, "values": {"refractive_index_at_long_wavelengths": 1.61, "electronic_permittivity": 2.61, "refractive_index_at_589_nm": 1.63, "refractive_index_at_589_nm_by_polarisation": {"along a": 1.64, "along b": 1.63, "along c": 1.61}, "birefringence_at_long_wavelengths": 0.032, "birefringence_at_589_nm": 0.034, "abbe_number": 86, "onset_of_direct_absorption_at_1_per_μm_eV": 8.01, "onset_above_band_gap_eV": 0.46, "onset_of_direct_absorption_at_10_per_μm_eV": 8.51, "direct_absorption_at_589_nm_per_μm": 0, "efficiency_of_an_ideal_solar_cell_0.5_μm_thick_by_direct_absorption_percent": 0.0}, "measured": ["Measured on CaB3O5OH (phase not stated): refractive index 1.608 (at 589 nm, least principal value).", "Measured on CaB3O5OH (phase not stated): refractive index 1.637 (at 589 nm, middle principal value).", "Measured on CaB3O5OH (phase not stated): refractive index 1.65 (at 589 nm, greatest principal value).", "Measured on CaB3O5(OH) (fabianite, P21/c): refractive index 1.65 (at 589 nm, greatest principal value).", "Measured on CaB3O5(OH) (fabianite, P21/c): refractive index 1.6375 (at 589 nm, middle principal value).", "Measured on CaB3O5(OH) (fabianite, P21/c): refractive index 1.6085 (at 589 nm, least principal value)."], "ground_state": {"method": "r²SCAN", "program": "dft", "energy_above_hull_meV_per_atom": 0, "magnetic_order": "none"}, "notes_on_the_results": {"notes": ["Every transition is moved up by 1.26 eV, which makes the least direct gap 7.60 eV, as in HSE06. The band gap in HSE06 is 7.55 eV, and without phonons nothing is absorbed between the two.", "The transition across r²SCAN's least direct gap, at Γ, is weak: its Kane energy 2|p|²/m is 0.20 eV, as a mean over polarisations (0.60 along a, 0.00 along b and 0.00 along c). The first transition at that point whose mean Kane energy is 1 eV or more lies 0.94 eV higher.", "Direct absorption that is under 1 per μm, but can still matter in a thick piece, begins at the least direct gap of 7.60 eV.", "Some polarisation reaches 1 per μm at 7.85 eV, and at 8.25 eV all of them do, a spread of 0.40 eV. By axis, it is first reached at 7.85 eV along a, 8.25 eV along b and 7.97 eV along c.", "Up to 15 eV, the mean ε₂, smoothed, has peaks of 2.5 at 10.5 eV and 2.4 at 11.6 eV."]}, "run_times": {"this_property": ["HSE06 single point with band energies (44 atoms, 18 k-points, bands at 7 k-points): 50 s on 16 vCPUs (AMD EPYC).", "r²SCAN single point with independent-particle optics, 2 runs (44 atoms, 48 k-points): 27 s (1 k-point for the optics, 95 empty bands) and 3.6 min (129 empty bands) on 16 vCPUs (AMD EPYC).", "Together these used 79 vCPU-minutes."]}}